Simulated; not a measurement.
{"series": "A film of a wurtzite-type crystal (0001), 8 cation planes thick, at the polar bulk's lattice, between MoSi₂(110) electrodes", "what_changes": "the film", "about": "These values are gathered from the members' own records, and the series may have further members that aren't given here. A pair of members is compared in the methods that have both. The methods disagree on it if two put it in opposite orders, each by more than any stated margin, and it's otherwise too close to tell if one is within that margin. Signs are counted likewise. A percentage is null where the mean size is within the margin. Agreement between methods doesn't show that they're right.", "quantities": [{"quantity": "the electron barrier at the top electrode, with the polarisation pointing towards it, with HSE06's band edges, in eV", "methods_and_checks": ["Each is a shorted, periodic stack at 0 K, relaxed in r²SCAN+rVV10 in VASP from one domain, with interfaces that the learned potential PET-MAD proposed. The other methods are single points on that structure. The electrodes are strained onto the film, by amounts and in cells that can differ between members. An alloy is one ordered arrangement. A stack with an electrode of pure Fe, Co or Ni has collinear spin, and any other has no spin, even if it's magnetic. A barrier is the distance from the Fermi level to the film's band edge, extrapolated to its outermost cations along the straight line of the electrostatic potential at its middle's atoms, whose slope is the field. In a polar (001) fluorite that line is fitted with a tail from each face, which falls to 31% a plane, so its field is the one that the middle would have without the faces' distortions. The values with HSE06's edges are r²SCAN+rVV10's, moved by HSE06's shift of the edge in the film's bulk, so for one bulk their changes are r²SCAN+rVV10's own. These ideal interfaces miss our marks against measured ones, which are rough, oxidised and full of defects. Our 52 barriers with HSE06's edges are a mean of 0.6 eV (28%) off, counting three that we couldn't calculate as wholly wrong, and their changes between electrodes 0.47 eV (94%), with 71% of signs right. In GaN the Fermi level always came out too near the valence band, by up to 1.2 eV. In our own tests, HSE06 in the whole stack differed from its edges alone by a mean of 0.15 eV, and by up to 0.7 (25%). An electrode twice as thick moved two stacks' barriers by up to 0.07 eV (3%), and Quantum ESPRESSO matched VASP's PBEsol barriers to a mean of 0.01 eV (under 1%). Faces of nearly the same energy can have very different barriers, and the search can miss a lower one. Between HfO₂, Hf₀.₅Zr₀.₅O₂ and ZrO₂ on one electrode, beyond the usual shift between those films, 30% of the barriers differed by over 0.25 eV (14% of their mean), and the worst by 2.5 eV, which can reverse the change on switching. So such a difference may come from the face that was found, and not from the film or electrode."], "members": [{"member": "AlN", "note": "Its cell has 75 Å², with an electrode strained by up to 3%. It has doubts on a distorted electrode.", "HSE06's edges on r²SCAN+rVV10's line-up": 2.81}, {"member": "Al₀.₈₆B₀.₁₄N", "note": "Its cell has 56 Å², with an electrode strained by up to 3%. It has doubts on a distorted electrode.", "HSE06's edges on r²SCAN+rVV10's line-up": 2.64}, {"member": "Al₀.₈₆Sc₀.₁₄N", "note": "Its cell has 61 Å², with an electrode strained by up to 7%. It has doubts on a distorted electrode and spin.", "HSE06's edges on r²SCAN+rVV10's line-up": 2.39}, {"member": "GaN", "note": "Its cell has 79 Å², with an electrode strained by up to 6%. The film is reconstructed at the face that the polarisation points towards, which can move a barrier by several tenths of an eV. It has doubts on a distorted electrode. ", "HSE06's edges on r²SCAN+rVV10's line-up": 1.75}, {"member": "ZnO", "note": "Its cell has 63 Å², with an electrode strained by up to 6%. It has doubts on the k-mesh. ", "HSE06's edges on r²SCAN+rVV10's line-up": 0.6}]}, {"quantity": "the electron barrier at the top electrode, with the polarisation pointing towards it, in eV", "methods_and_checks": ["Each is a shorted, periodic stack at 0 K, relaxed in r²SCAN+rVV10 in VASP from one domain, with interfaces that the learned potential PET-MAD proposed. The other methods are single points on that structure. The electrodes are strained onto the film, by amounts and in cells that can differ between members. An alloy is one ordered arrangement. A stack with an electrode of pure Fe, Co or Ni has collinear spin, and any other has no spin, even if it's magnetic. A barrier is the distance from the Fermi level to the film's band edge, extrapolated to its outermost cations along the straight line of the electrostatic potential at its middle's atoms, whose slope is the field. In a polar (001) fluorite that line is fitted with a tail from each face, which falls to 31% a plane, so its field is the one that the middle would have without the faces' distortions. These ideal interfaces miss our marks against measured ones, which are rough, oxidised and full of defects. Our 52 barriers with HSE06's edges are a mean of 0.6 eV (28%) off, counting three that we couldn't calculate as wholly wrong, and their changes between electrodes 0.47 eV (94%), with 71% of signs right. In GaN the Fermi level always came out too near the valence band, by up to 1.2 eV. In our own tests, HSE06 in the whole stack differed from its edges alone by a mean of 0.15 eV, and by up to 0.7 (25%). An electrode twice as thick moved two stacks' barriers by up to 0.07 eV (3%), and Quantum ESPRESSO matched VASP's PBEsol barriers to a mean of 0.01 eV (under 1%). Faces of nearly the same energy can have very different barriers, and the search can miss a lower one. Between HfO₂, Hf₀.₅Zr₀.₅O₂ and ZrO₂ on one electrode, beyond the usual shift between those films, 30% of the barriers differed by over 0.25 eV (14% of their mean), and the worst by 2.5 eV, which can reverse the change on switching. So such a difference may come from the face that was found, and not from the film or electrode."], "members": [{"member": "AlN", "note": "Its cell has 75 Å², with an electrode strained by up to 3%. It has doubts on a distorted electrode.", "r²SCAN+rVV10": 2.72, "PBEsol": 2.26, "LDA": 2.34, "RPBE": 2.35, "TASK": 3.51}, {"member": "Al₀.₈₆B₀.₁₄N", "note": "Its cell has 56 Å², with an electrode strained by up to 3%. It has doubts on a distorted electrode.", "r²SCAN+rVV10": 2.52, "PBEsol": 2.1, "LDA": 2.16, "RPBE": 2.18, "TASK": 3.25}, {"member": "Al₀.₈₆Sc₀.₁₄N", "note": "Its cell has 61 Å², with an electrode strained by up to 7%. It has doubts on a distorted electrode and spin.", "r²SCAN+rVV10": 2.06, "PBEsol": 1.75, "LDA": 1.67, "RPBE": 1.86, "TASK": 2.48}, {"member": "GaN", "note": "Its cell has 79 Å², with an electrode strained by up to 6%. The film is reconstructed at the face that the polarisation points towards, which can move a barrier by several tenths of an eV. It has doubts on a distorted electrode. ", "r²SCAN+rVV10": 1.38, "PBEsol": 1.07, "LDA": 1.12, "RPBE": 1.15}, {"member": "ZnO", "note": "Its cell has 63 Å², with an electrode strained by up to 6%. It has doubts on the k-mesh. ", "r²SCAN+rVV10": 0.16, "PBEsol": -0.11, "LDA": -0.11, "RPBE": 0.03}], "agreement": {"margin": 0.05, "all methods": {"on_each_member's_sign": {"agree": 4, "disagree": 1}, "on_each_pair's_order": {"agree": 10, "disagree": 0}}, "PBEsol against r²SCAN+rVV10": {"on_each_member's_sign": {"agree": 4, "disagree": 1}, "on_each_pair's_order": {"agree": 10, "disagree": 0}, "mean_difference": -0.354, "mean_absolute_difference_as_percent_of_the_mean_size": 20.0, "mean_absolute_difference_in_changes_between_members_as_percent_of_their_mean_size": 7.8}, "LDA against r²SCAN+rVV10": {"on_each_member's_sign": {"agree": 4, "disagree": 1}, "on_each_pair's_order": {"agree": 10, "disagree": 0}, "mean_difference": -0.332, "mean_absolute_difference_as_percent_of_the_mean_size": 18.8, "mean_absolute_difference_in_changes_between_members_as_percent_of_their_mean_size": 5.9}, "RPBE against r²SCAN+rVV10": {"on_each_member's_sign": {"agree": 4, "disagree": 0, "too_close_to_tell": 1}, "on_each_pair's_order": {"agree": 10, "disagree": 0}, "mean_difference": -0.254, "mean_absolute_difference_as_percent_of_the_mean_size": 14.4, "mean_absolute_difference_in_changes_between_members_as_percent_of_their_mean_size": 9.9}, "TASK against r²SCAN+rVV10": {"on_each_member's_sign": {"agree": 3, "disagree": 0}, "on_each_pair's_order": {"agree": 3, "disagree": 0}, "mean_difference": 0.647, "mean_absolute_difference_as_percent_of_the_mean_size": 26.6, "mean_absolute_difference_in_changes_between_members_as_percent_of_their_mean_size": 56.1}}}, {"quantity": "the electron barrier at the top electrode, with the polarisation pointing away from it, with HSE06's band edges, in eV", "methods_and_checks": ["Each is a shorted, periodic stack at 0 K, relaxed in r²SCAN+rVV10 in VASP from one domain, with interfaces that the learned potential PET-MAD proposed. The other methods are single points on that structure. The electrodes are strained onto the film, by amounts and in cells that can differ between members. An alloy is one ordered arrangement. A stack with an electrode of pure Fe, Co or Ni has collinear spin, and any other has no spin, even if it's magnetic. A barrier is the distance from the Fermi level to the film's band edge, extrapolated to its outermost cations along the straight line of the electrostatic potential at its middle's atoms, whose slope is the field. In a polar (001) fluorite that line is fitted with a tail from each face, which falls to 31% a plane, so its field is the one that the middle would have without the faces' distortions. The values with HSE06's edges are r²SCAN+rVV10's, moved by HSE06's shift of the edge in the film's bulk, so for one bulk their changes are r²SCAN+rVV10's own. These ideal interfaces miss our marks against measured ones, which are rough, oxidised and full of defects. Our 52 barriers with HSE06's edges are a mean of 0.6 eV (28%) off, counting three that we couldn't calculate as wholly wrong, and their changes between electrodes 0.47 eV (94%), with 71% of signs right. In GaN the Fermi level always came out too near the valence band, by up to 1.2 eV. In our own tests, HSE06 in the whole stack differed from its edges alone by a mean of 0.15 eV, and by up to 0.7 (25%). An electrode twice as thick moved two stacks' barriers by up to 0.07 eV (3%), and Quantum ESPRESSO matched VASP's PBEsol barriers to a mean of 0.01 eV (under 1%). Faces of nearly the same energy can have very different barriers, and the search can miss a lower one. Between HfO₂, Hf₀.₅Zr₀.₅O₂ and ZrO₂ on one electrode, beyond the usual shift between those films, 30% of the barriers differed by over 0.25 eV (14% of their mean), and the worst by 2.5 eV, which can reverse the change on switching. So such a difference may come from the face that was found, and not from the film or electrode."], "members": [{"member": "AlN", "note": "Its cell has 75 Å², with an electrode strained by up to 3%. It has doubts on a distorted electrode.", "HSE06's edges on r²SCAN+rVV10's line-up": 2.88}, {"member": "Al₀.₈₆B₀.₁₄N", "note": "Its cell has 56 Å², with an electrode strained by up to 3%. It has doubts on a distorted electrode.", "HSE06's edges on r²SCAN+rVV10's line-up": 3.02}, {"member": "Al₀.₈₆Sc₀.₁₄N", "note": "Its cell has 61 Å², with an electrode strained by up to 7%. It has doubts on a distorted electrode and spin.", "HSE06's edges on r²SCAN+rVV10's line-up": 2.13}, {"member": "GaN", "note": "Its cell has 79 Å², with an electrode strained by up to 6%. The film is reconstructed at the face that the polarisation points towards, which can move a barrier by several tenths of an eV. It has doubts on a distorted electrode. ", "HSE06's edges on r²SCAN+rVV10's line-up": 1.1}, {"member": "ZnO", "note": "Its cell has 63 Å², with an electrode strained by up to 6%. It has doubts on the k-mesh. ", "HSE06's edges on r²SCAN+rVV10's line-up": -0.31}]}, {"quantity": "the electron barrier at the top electrode, with the polarisation pointing away from it, in eV", "methods_and_checks": ["Each is a shorted, periodic stack at 0 K, relaxed in r²SCAN+rVV10 in VASP from one domain, with interfaces that the learned potential PET-MAD proposed. The other methods are single points on that structure. The electrodes are strained onto the film, by amounts and in cells that can differ between members. An alloy is one ordered arrangement. A stack with an electrode of pure Fe, Co or Ni has collinear spin, and any other has no spin, even if it's magnetic. A barrier is the distance from the Fermi level to the film's band edge, extrapolated to its outermost cations along the straight line of the electrostatic potential at its middle's atoms, whose slope is the field. In a polar (001) fluorite that line is fitted with a tail from each face, which falls to 31% a plane, so its field is the one that the middle would have without the faces' distortions. These ideal interfaces miss our marks against measured ones, which are rough, oxidised and full of defects. Our 52 barriers with HSE06's edges are a mean of 0.6 eV (28%) off, counting three that we couldn't calculate as wholly wrong, and their changes between electrodes 0.47 eV (94%), with 71% of signs right. In GaN the Fermi level always came out too near the valence band, by up to 1.2 eV. In our own tests, HSE06 in the whole stack differed from its edges alone by a mean of 0.15 eV, and by up to 0.7 (25%). An electrode twice as thick moved two stacks' barriers by up to 0.07 eV (3%), and Quantum ESPRESSO matched VASP's PBEsol barriers to a mean of 0.01 eV (under 1%). Faces of nearly the same energy can have very different barriers, and the search can miss a lower one. Between HfO₂, Hf₀.₅Zr₀.₅O₂ and ZrO₂ on one electrode, beyond the usual shift between those films, 30% of the barriers differed by over 0.25 eV (14% of their mean), and the worst by 2.5 eV, which can reverse the change on switching. So such a difference may come from the face that was found, and not from the film or electrode."], "members": [{"member": "AlN", "note": "Its cell has 75 Å², with an electrode strained by up to 3%. It has doubts on a distorted electrode.", "r²SCAN+rVV10": 2.79, "PBEsol": 2.31, "LDA": 2.4, "RPBE": 2.4, "TASK": 3.61}, {"member": "Al₀.₈₆B₀.₁₄N", "note": "Its cell has 56 Å², with an electrode strained by up to 3%. It has doubts on a distorted electrode.", "r²SCAN+rVV10": 2.9, "PBEsol": 2.42, "LDA": 2.51, "RPBE": 2.51, "TASK": 3.67}, {"member": "Al₀.₈₆Sc₀.₁₄N", "note": "Its cell has 61 Å², with an electrode strained by up to 7%. It has doubts on a distorted electrode and spin.", "r²SCAN+rVV10": 1.8, "PBEsol": 1.5, "LDA": 1.45, "RPBE": 1.61, "TASK": 2.19}, {"member": "GaN", "note": "Its cell has 79 Å², with an electrode strained by up to 6%. The film is reconstructed at the face that the polarisation points towards, which can move a barrier by several tenths of an eV. It has doubts on a distorted electrode. ", "r²SCAN+rVV10": 0.73, "PBEsol": 0.49, "LDA": 0.54, "RPBE": 0.57}, {"member": "ZnO", "note": "Its cell has 63 Å², with an electrode strained by up to 6%. It has doubts on the k-mesh. ", "r²SCAN+rVV10": -0.76, "PBEsol": -0.81, "LDA": -0.79, "RPBE": -0.75}], "agreement": {"margin": 0.05, "all methods": {"on_each_member's_sign": {"agree": 5, "disagree": 0}, "on_each_pair's_order": {"agree": 10, "disagree": 0}}, "PBEsol against r²SCAN+rVV10": {"on_each_member's_sign": {"agree": 5, "disagree": 0}, "on_each_pair's_order": {"agree": 10, "disagree": 0}, "mean_difference": -0.31, "mean_absolute_difference_as_percent_of_the_mean_size": 17.3, "mean_absolute_difference_in_changes_between_members_as_percent_of_their_mean_size": 11.7}, "LDA against r²SCAN+rVV10": {"on_each_member's_sign": {"agree": 5, "disagree": 0}, "on_each_pair's_order": {"agree": 10, "disagree": 0}, "mean_difference": -0.27, "mean_absolute_difference_as_percent_of_the_mean_size": 15.0, "mean_absolute_difference_in_changes_between_members_as_percent_of_their_mean_size": 9.8}, "RPBE against r²SCAN+rVV10": {"on_each_member's_sign": {"agree": 5, "disagree": 0}, "on_each_pair's_order": {"agree": 10, "disagree": 0}, "mean_difference": -0.224, "mean_absolute_difference_as_percent_of_the_mean_size": 12.7, "mean_absolute_difference_in_changes_between_members_as_percent_of_their_mean_size": 11.0}, "TASK against r²SCAN+rVV10": {"on_each_member's_sign": {"agree": 3, "disagree": 0}, "on_each_pair's_order": {"agree": 3, "disagree": 0}, "mean_difference": 0.66, "mean_absolute_difference_as_percent_of_the_mean_size": 26.4, "mean_absolute_difference_in_changes_between_members_as_percent_of_their_mean_size": 39.1}}}, {"quantity": "the upward polarisation in the film's middle, as a share of the bulk's at the same strain, after relaxing from the upward state", "methods_and_checks": ["Each is a shorted, periodic stack at 0 K, relaxed in r²SCAN+rVV10 in VASP from one domain, with interfaces that the learned potential PET-MAD proposed. The other methods are single points on that structure. The electrodes are strained onto the film, by amounts and in cells that can differ between members. An alloy is one ordered arrangement. A stack with an electrode of pure Fe, Co or Ni has collinear spin, and any other has no spin, even if it's magnetic. The barriers' changes on switching also miss our mark. Eight are a mean of 0.7 eV (130%) from measured ones, which is worse than guessing no change. SrRuO₃'s screening length on BaTiO₃ is 2.1 and 3.4 times two measured ones. An electrode twice as thick moved two stacks' changes by 0.05 eV (14 and 10%). Faces of nearly the same energy can have very different barriers, and the search can miss a lower one. Between HfO₂, Hf₀.₅Zr₀.₅O₂ and ZrO₂ on one electrode, beyond the usual shift between those films, 30% of the barriers differed by over 0.25 eV (14% of their mean), and the worst by 2.5 eV, which can reverse the change on switching. So such a difference may come from the face that was found, and not from the film or electrode."], "members": [{"member": "AlN", "note": "Its cell has 75 Å², with an electrode strained by up to 3%. It has doubts on a distorted electrode.", "r²SCAN+rVV10": 1.0}, {"member": "Al₀.₈₆B₀.₁₄N", "note": "Its cell has 56 Å², with an electrode strained by up to 3%. It has doubts on a distorted electrode.", "r²SCAN+rVV10": 1.0}, {"member": "Al₀.₈₆Sc₀.₁₄N", "note": "Its cell has 61 Å², with an electrode strained by up to 7%. It has doubts on a distorted electrode and spin.", "r²SCAN+rVV10": 1.01}, {"member": "GaN", "note": "Its cell has 79 Å², with an electrode strained by up to 6%. The film is reconstructed at the face that the polarisation points towards, which can move a barrier by several tenths of an eV. It has doubts on a distorted electrode. ", "r²SCAN+rVV10": 1.01}, {"member": "ZnO", "note": "Its cell has 63 Å², with an electrode strained by up to 6%. It has doubts on the k-mesh. ", "r²SCAN+rVV10": 1.03}]}, {"quantity": "the top electrode's electron barrier with the polarisation pointing away from it, less that with it pointing towards it, in eV", "methods_and_checks": ["Each is a shorted, periodic stack at 0 K, relaxed in r²SCAN+rVV10 in VASP from one domain, with interfaces that the learned potential PET-MAD proposed. The other methods are single points on that structure. The electrodes are strained onto the film, by amounts and in cells that can differ between members. An alloy is one ordered arrangement. A stack with an electrode of pure Fe, Co or Ni has collinear spin, and any other has no spin, even if it's magnetic. A barrier is the distance from the Fermi level to the film's band edge, extrapolated to its outermost cations along the straight line of the electrostatic potential at its middle's atoms, whose slope is the field. In a polar (001) fluorite that line is fitted with a tail from each face, which falls to 31% a plane, so its field is the one that the middle would have without the faces' distortions. A cubic electrode on a perovskite starts from one registry in both polarities, and otherwise each polarity has its own lowest interfaces. A change in their bonding can outweigh the imperfect screening, and reverse the sign. The barriers' changes on switching also miss our mark. Eight are a mean of 0.7 eV (130%) from measured ones, which is worse than guessing no change. SrRuO₃'s screening length on BaTiO₃ is 2.1 and 3.4 times two measured ones. An electrode twice as thick moved two stacks' changes by 0.05 eV (14 and 10%). Faces of nearly the same energy can have very different barriers, and the search can miss a lower one. Between HfO₂, Hf₀.₅Zr₀.₅O₂ and ZrO₂ on one electrode, beyond the usual shift between those films, 30% of the barriers differed by over 0.25 eV (14% of their mean), and the worst by 2.5 eV, which can reverse the change on switching. So such a difference may come from the face that was found, and not from the film or electrode."], "members": [{"member": "AlN", "note": "Its cell has 75 Å², with an electrode strained by up to 3%. It has doubts on a distorted electrode.", "r²SCAN+rVV10": 0.07, "PBEsol": 0.05, "LDA": 0.06, "RPBE": 0.05, "TASK": 0.09}, {"member": "Al₀.₈₆B₀.₁₄N", "note": "Its cell has 56 Å², with an electrode strained by up to 3%. It has doubts on a distorted electrode.", "r²SCAN+rVV10": 0.38, "PBEsol": 0.32, "LDA": 0.35, "RPBE": 0.33, "TASK": 0.42}, {"member": "Al₀.₈₆Sc₀.₁₄N", "note": "Its cell has 61 Å², with an electrode strained by up to 7%. It has doubts on a distorted electrode and spin.", "r²SCAN+rVV10": -0.26, "PBEsol": -0.24, "LDA": -0.23, "RPBE": -0.25, "TASK": -0.29}, {"member": "GaN", "note": "Its cell has 79 Å², with an electrode strained by up to 6%. The film is reconstructed at the face that the polarisation points towards, which can move a barrier by several tenths of an eV. It has doubts on a distorted electrode. ", "r²SCAN+rVV10": -0.65, "PBEsol": -0.58, "LDA": -0.58, "RPBE": -0.59}, {"member": "ZnO", "note": "Its cell has 63 Å², with an electrode strained by up to 6%. It has doubts on the k-mesh. ", "r²SCAN+rVV10": -0.92, "PBEsol": -0.7, "LDA": -0.69, "RPBE": -0.78}], "agreement": {"margin": 0.05, "all methods": {"on_each_member's_sign": {"agree": 4, "disagree": 0, "too_close_to_tell": 1}, "on_each_pair's_order": {"agree": 10, "disagree": 0}}, "PBEsol against r²SCAN+rVV10": {"on_each_member's_sign": {"agree": 4, "disagree": 0, "too_close_to_tell": 1}, "on_each_pair's_order": {"agree": 10, "disagree": 0}, "mean_difference": 0.046, "mean_absolute_difference_as_percent_of_the_mean_size": 17.1, "mean_absolute_difference_in_changes_between_members_as_percent_of_their_mean_size": 19.6}, "LDA against r²SCAN+rVV10": {"on_each_member's_sign": {"agree": 5, "disagree": 0}, "on_each_pair's_order": {"agree": 10, "disagree": 0}, "mean_difference": 0.058, "mean_absolute_difference_as_percent_of_the_mean_size": 16.2, "mean_absolute_difference_in_changes_between_members_as_percent_of_their_mean_size": 18.1}, "RPBE against r²SCAN+rVV10": {"on_each_member's_sign": {"agree": 4, "disagree": 0, "too_close_to_tell": 1}, "on_each_pair's_order": {"agree": 10, "disagree": 0}, "mean_difference": 0.028, "mean_absolute_difference_as_percent_of_the_mean_size": 12.3, "mean_absolute_difference_in_changes_between_members_as_percent_of_their_mean_size": 13.9}, "TASK against r²SCAN+rVV10": {"on_each_member's_sign": {"agree": 3, "disagree": 0}, "on_each_pair's_order": {"agree": 3, "disagree": 0}, "mean_difference": 0.01, "mean_absolute_difference_as_percent_of_the_mean_size": 12.7, "mean_absolute_difference_in_changes_between_members_as_percent_of_their_mean_size": 10.9}}}, {"quantity": "the top electrode's effective screening length, in Å", "methods_and_checks": ["Each is a shorted, periodic stack at 0 K, relaxed in r²SCAN+rVV10 in VASP from one domain, with interfaces that the learned potential PET-MAD proposed. The other methods are single points on that structure. The electrodes are strained onto the film, by amounts and in cells that can differ between members. An alloy is one ordered arrangement. A stack with an electrode of pure Fe, Co or Ni has collinear spin, and any other has no spin, even if it's magnetic. A barrier is the distance from the Fermi level to the film's band edge, extrapolated to its outermost cations along the straight line of the electrostatic potential at its middle's atoms, whose slope is the field. In a polar (001) fluorite that line is fitted with a tail from each face, which falls to 31% a plane, so its field is the one that the middle would have without the faces' distortions. The effective screening length is ε₀ times the barrier's change on switching, over the displacement field's. A cubic electrode on a perovskite starts from one registry in both polarities, and otherwise each polarity has its own lowest interfaces. A change in their bonding can outweigh the imperfect screening, and reverse the sign. The barriers' changes on switching also miss our mark. Eight are a mean of 0.7 eV (130%) from measured ones, which is worse than guessing no change. SrRuO₃'s screening length on BaTiO₃ is 2.1 and 3.4 times two measured ones. An electrode twice as thick moved two stacks' changes by 0.05 eV (14 and 10%). Faces of nearly the same energy can have very different barriers, and the search can miss a lower one. Between HfO₂, Hf₀.₅Zr₀.₅O₂ and ZrO₂ on one electrode, beyond the usual shift between those films, 30% of the barriers differed by over 0.25 eV (14% of their mean), and the worst by 2.5 eV, which can reverse the change on switching. So such a difference may come from the face that was found, and not from the film or electrode."], "members": [{"member": "AlN", "note": "Its cell has 75 Å², with an electrode strained by up to 3%. It has doubts on a distorted electrode.", "r²SCAN+rVV10": 0.002}, {"member": "Al₀.₈₆B₀.₁₄N", "note": "Its cell has 56 Å², with an electrode strained by up to 3%. It has doubts on a distorted electrode.", "r²SCAN+rVV10": 0.012}, {"member": "Al₀.₈₆Sc₀.₁₄N", "note": "Its cell has 61 Å², with an electrode strained by up to 7%. It has doubts on a distorted electrode and spin.", "r²SCAN+rVV10": -0.009}, {"member": "GaN", "note": "Its cell has 79 Å², with an electrode strained by up to 6%. The film is reconstructed at the face that the polarisation points towards, which can move a barrier by several tenths of an eV. It has doubts on a distorted electrode. ", "r²SCAN+rVV10": -0.021}, {"member": "ZnO", "note": "Its cell has 63 Å², with an electrode strained by up to 6%. It has doubts on the k-mesh. ", "r²SCAN+rVV10": -0.045}]}, {"quantity": "the field along the polarisation, in MV/cm", "methods_and_checks": ["Each is a shorted, periodic stack at 0 K, relaxed in r²SCAN+rVV10 in VASP from one domain, with interfaces that the learned potential PET-MAD proposed. The other methods are single points on that structure. The electrodes are strained onto the film, by amounts and in cells that can differ between members. An alloy is one ordered arrangement. A stack with an electrode of pure Fe, Co or Ni has collinear spin, and any other has no spin, even if it's magnetic. A barrier is the distance from the Fermi level to the film's band edge, extrapolated to its outermost cations along the straight line of the electrostatic potential at its middle's atoms, whose slope is the field. In a polar (001) fluorite that line is fitted with a tail from each face, which falls to 31% a plane, so its field is the one that the middle would have without the faces' distortions. A cubic electrode on a perovskite starts from one registry in both polarities, and otherwise each polarity has its own lowest interfaces. A change in their bonding can outweigh the imperfect screening, and reverse the sign. The barriers' changes on switching also miss our mark. Eight are a mean of 0.7 eV (130%) from measured ones, which is worse than guessing no change. SrRuO₃'s screening length on BaTiO₃ is 2.1 and 3.4 times two measured ones. An electrode twice as thick moved two stacks' changes by 0.05 eV (14 and 10%). Faces of nearly the same energy can have very different barriers, and the search can miss a lower one. Between HfO₂, Hf₀.₅Zr₀.₅O₂ and ZrO₂ on one electrode, beyond the usual shift between those films, 30% of the barriers differed by over 0.25 eV (14% of their mean), and the worst by 2.5 eV, which can reverse the change on switching. So such a difference may come from the face that was found, and not from the film or electrode."], "members": [{"member": "AlN", "note": "Its cell has 75 Å², with an electrode strained by up to 3%. It has doubts on a distorted electrode.", "r²SCAN+rVV10": -0.42, "PBEsol": -0.27, "LDA": -0.36, "RPBE": -0.28, "TASK": -0.54}, {"member": "Al₀.₈₆B₀.₁₄N", "note": "Its cell has 56 Å², with an electrode strained by up to 3%. It has doubts on a distorted electrode.", "r²SCAN+rVV10": -2.21, "PBEsol": -1.87, "LDA": -2.05, "RPBE": -1.92, "TASK": -2.48}, {"member": "Al₀.₈₆Sc₀.₁₄N", "note": "Its cell has 61 Å², with an electrode strained by up to 7%. It has doubts on a distorted electrode and spin.", "r²SCAN+rVV10": 1.49, "PBEsol": 1.4, "LDA": 1.3, "RPBE": 1.45, "TASK": 1.67}, {"member": "GaN", "note": "Its cell has 79 Å², with an electrode strained by up to 6%. The film is reconstructed at the face that the polarisation points towards, which can move a barrier by several tenths of an eV. It has doubts on a distorted electrode. ", "r²SCAN+rVV10": 3.6, "PBEsol": 3.16, "LDA": 3.19, "RPBE": 3.23}, {"member": "ZnO", "note": "Its cell has 63 Å², with an electrode strained by up to 6%. It has doubts on the k-mesh. ", "r²SCAN+rVV10": 5.01, "PBEsol": 3.81, "LDA": 3.75, "RPBE": 4.27}], "agreement": {"margin": 0.3, "all methods": {"on_each_member's_sign": {"agree": 4, "disagree": 0, "too_close_to_tell": 1}, "on_each_pair's_order": {"agree": 10, "disagree": 0}}, "PBEsol against r²SCAN+rVV10": {"on_each_member's_sign": {"agree": 4, "disagree": 0, "too_close_to_tell": 1}, "on_each_pair's_order": {"agree": 10, "disagree": 0}, "mean_difference": -0.248, "mean_absolute_difference_as_percent_of_the_mean_size": 17.4, "mean_absolute_difference_in_changes_between_members_as_percent_of_their_mean_size": 19.9}, "LDA against r²SCAN+rVV10": {"on_each_member's_sign": {"agree": 5, "disagree": 0}, "on_each_pair's_order": {"agree": 10, "disagree": 0}, "mean_difference": -0.328, "mean_absolute_difference_as_percent_of_the_mean_size": 16.3, "mean_absolute_difference_in_changes_between_members_as_percent_of_their_mean_size": 17.9}, "RPBE against r²SCAN+rVV10": {"on_each_member's_sign": {"agree": 4, "disagree": 0, "too_close_to_tell": 1}, "on_each_pair's_order": {"agree": 10, "disagree": 0}, "mean_difference": -0.144, "mean_absolute_difference_as_percent_of_the_mean_size": 12.4, "mean_absolute_difference_in_changes_between_members_as_percent_of_their_mean_size": 13.9}, "TASK against r²SCAN+rVV10": {"on_each_member's_sign": {"agree": 3, "disagree": 0}, "on_each_pair's_order": {"agree": 3, "disagree": 0}, "mean_difference": -0.07, "mean_absolute_difference_as_percent_of_the_mean_size": 13.8, "mean_absolute_difference_in_changes_between_members_as_percent_of_their_mean_size": 12.2}}}]}